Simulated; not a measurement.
{"formula": "Y4Ge2SeS", "space_group": "P2/m", "property": "orbital make-up of the electronic states", "method": {"name": "r²SCAN, with Löwdin's projections of the states", "program": "our DFT code", "known_error": "In our tests on 61 crystals, our DFT code and VASP agreed within 0.05 eV on a centre and 1 point on a share nine times in ten, but another choice of orbitals often changes a share by 10 to 60% of itself, and typically moves a centre by 0.1 eV, or by 0.3 for an early metal's d and 0.7 for a metal's p."}, "notes": ["Our DFT code projects the states on free atoms' orbitals, made orthogonal by Löwdin's method, and our own script averages over energy, so counts and shares are approximate.", "A shell's centre is the mean energy of the middle 80% of its filled states, over all its element's atoms, and its marks are the means around their 10% and 90% points. Its count includes its share of the bonds, so a formally empty shell has one too.", "Energies are from the Fermi level, and states are counted down to −17 eV. A shell may have gaps between its marks, so its centre is a mean and needn't be a level. Weight in a distant band can pull a mark far out, and the centre too.", "Densities of states are of both spins, and are converged to about 5%, except beside narrow peaks and in dips. Those at the Fermi level are averaged over about 0.1 eV, so beside a steep edge they take in its tail.", "The rest of the states lies in shells that aren't named, such as most elements' outer s, or in no orbital, as between the atoms. Most metals' empty p shells aren't projected on, so their neighbours' counts and shares take in part of that weight.", "The d shell of Y is wide enough to take in part of the neighbours' states, so its weight in the filled states and at the Fermi level can be too high.", "These states are calculated without spin–orbit coupling, which would split Se 4p."], "structure": {"cell": {"a": 7.099, "b": 4.093, "c": 7.119, "beta": 109.4}, "sites": [["Y", "2m", 0.257, 0, 0.7612], ["Y", "2n", 0.2507, 0.5, 0.2416], ["Ge", "1a", 0, 0, 0], ["Ge", "1e", 0.5, 0.5, 0], ["Se", "1f", 0, 0.5, 0.5], ["S", "1g", 0.5, 0, 0.5]], "relaxed_in": "r²SCAN", "starting_structure": "a calculated one from the Alexandria database"}, "values": {"filled_shells": {"Y 4d": {"electrons_per_atom": 1.9, "centre_eV": null, "lower_mark_eV": null, "upper_mark_eV": -0.6}, "Ge 4s": {"electrons_per_atom": 1.4, "centre_eV": -7.84, "lower_mark_eV": -8.3, "upper_mark_eV": -6.8}, "Ge 4p": {"electrons_per_atom": 3.3, "centre_eV": -1.39, "lower_mark_eV": -2.7, "upper_mark_eV": -0.5}, "Se 4p": {"electrons_per_atom": 4.7, "centre_eV": -4.15, "lower_mark_eV": -5.0, "upper_mark_eV": -3.0}, "S 3p": {"electrons_per_atom": 4.8, "centre_eV": -4.27, "lower_mark_eV": -5.0, "upper_mark_eV": -3.2}}, "states_at_the_fermi_level_per_eV_per_atom": 0.14, "mean_states_per_eV_per_atom_in_ranges_from_the_fermi_level": {"−1.5 to 0 eV": 0.64, "−0.3 to 0 eV": 0.19, "0 to 0.3 eV": 0.13, "0 to 1.5 eV": 0.24}, "shares_at_the_fermi_level_percent": {"Y 4d": 57, "Ge 4p": 34, "Se 4p": 4, "S 3p": 3, "the rest": 2}, "states_at_the_fermi_level_per_eV_per_atom_of_its_element": {"Y 4d": 0.16, "Ge 4s": 0.0, "Ge 4p": 0.19, "Se 4p": 0.041, "S 3p": 0.038}}, "ground_state": {"method": "r²SCAN", "program": "our DFT code", "energy_above_hull_meV_per_atom": 32, "magnetic_order": "none"}, "notes_on_the_results": {"notes": ["Part of Y 4d lies far down, among the s bands, which pull its lower mark down to −8.2 eV, and can pull its centre too, which comes out at −2.66 eV, so neither is given as a value.", "Within 1.5 eV of the Fermi level the density of states, per eV and atom and averaged over about 0.1 eV, is highest (1.00) at −1.45 eV. It stays above half of that from −2.18 to −0.38 eV, which reaches beyond those 1.5 eV. Within 1.5 eV of the Fermi level it is lowest (0.12) at +0.05 eV."]}, "run_times": {"this_property": ["Our DFT code, r²SCAN single point with density of states (8 atoms, 324 k-points, 1,600-point k-mesh for the density of states): 37 s on 16 vCPUs (AMD EPYC)."]}}